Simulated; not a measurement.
{"formula": "MoFeCo6", "space_group": "P4/mmm", "property": "relaxed structure and formation energy", "method": {"name": "r²SCAN", "program": "dft", "known_error": "On magnetic metals in our tests, it missed measured formation enthalpies by 0.08 eV per atom and volumes by 2% on average. Its competing phases and elements may have used any of our builds. Put on one zero, their energies agreed within 0.13 meV per atom in nine of ten, but about one magnetic run in fifty ended in another state."}, "notes": ["A learned potential took the relaxation's first steps, and DFT finished it. No distortion of lower symmetry was looked for, except any that an order of spins or orbitals brings, so the crystal may be unstable against one.", "The hull is built from a list of measured and predicted phases of these elements, in the same method. Most of those were relaxed by a learned potential and then loosely by DFT, which in a few left the potential's cell as it was.", "In our tests the cohesive energies of 22 transition metals missed by 0.4 eV per atom on average, and a compound carries its elements' errors in proportion.", "The states at the Fermi level are averaged over about 0.1 eV.", "A label such as Co1 counts that element's sites, in the structure's order.", "The formation energy is relative to bcc Mo, ferromagnetic bcc Fe and ferromagnetic fcc Co (lower in r²SCAN than its usual form).", "Our list of phases has no other structure of this formula, so none was compared.", "r²SCAN puts the magnetic metals Cr, Fe and Co too low in energy beside many of their compounds, so one that has been made can seem unstable, most of all where that element is among its competing phases. In our tests, the formation energies of CoSb, Co₂P, Zr₂Co, HfCo₂, FeGe, FeSi and Cr₃Si lay about 0.1 to 0.2 eV per atom above measured ones, but those of Pt's alloys with Cr or Fe (CrPt₃, FePt, FePt₃ and Fe₃Pt) lay about as far below.", "r²SCAN can give a metal moments that are too large, or that the real one lacks, and can choose the wrong order."], "structure": {"cell": {"a": 5.052, "c": 3.512}, "sites": [["Mo", "1a", 0, 0, 0], ["Fe", "1c", 0.5, 0.5, 0], ["Co", "2f", 0, 0.5, 0], ["Co", "4k", 0.2537, 0.2537, 0.5]], "relaxed_in": "r²SCAN", "before_relaxation": {"source": "a calculated one from the Alexandria database", "space_group": "P4/mmm", "cell": {"a": 5.048, "c": 3.567}, "sites": [["Mo", "1a", 0, 0, 0], ["Fe", "1c", 0.5, 0.5, 0], ["Co", "2f", 0, 0.5, 0], ["Co", "4k", 0.2542, 0.2542, 0.5]]}}, "values": {"formation_energy_eV_per_atom": 0.134, "energy_above_hull_meV_per_atom": 189, "cohesive_energy_eV_per_atom": 4.7, "band_gap_eV": 0.0, "states_at_fermi_level_per_eV_per_atom": 0.95, "unenhanced_sommerfeld_coefficient_mJ_per_K2_per_mol_of_atoms": 2.24, "density_g_per_cm3": 9.36, "volume_Å3_per_atom": 11.21, "magnetic_order": "ferromagnetic", "kind_of_order_is_decided_in_this_method": true, "net_moment_μB_per_formula_unit": 9.95, "dimensions_of_bonding": 3, "is_polar": false, "nearest_neighbours_Å": {"Co–Co": 2.49, "Fe–Co": 2.49, "Mo–Co": 2.52}, "neighbours": {"Mo": "12 Co (8 at 2.52 and 4 at 2.53 Å) [cuboctahedron]", "Fe": "12 Co (8 at 2.49 and 4 at 2.53 Å) [cuboctahedron]", "Co1": "8 Co at 2.51 Å, 2 Mo at 2.53 Å and 2 Fe at 2.53 Å [cuboctahedron]", "Co2": "2 Fe at 2.49 Å, 8 Co (2 at 2.49, 4 at 2.51 and 2 at 2.56 Å) and 2 Mo at 2.52 Å [cuboctahedron]"}, "shortest_distances_of_other_pairs_Å": {"Mo–Mo": 3.51, "Fe–Fe": 3.51, "Mo–Fe": 3.57}, "lowest_mixture_of_other_formulas": [{"formula": "Co", "share_of_atoms": 0.583}, {"formula": "Fe3Co4", "space_group": "I4/mmm", "share_of_atoms": 0.292, "formation_energy_eV_per_atom": -0.189, "structure_is_from": "Alexandria"}, {"formula": "Mo", "share_of_atoms": 0.125}], "energy_above_that_mixture_meV_per_atom": 189}, "run_times": {"relaxation_and_ground_state": ["The learned potential PET-OMat, first guess at the structure, which DFT may not use (8 atoms): 10 s on 4 vCPUs (AMD EPYC).", "r²SCAN single point, 2 runs (8 atoms, spin-polarised): 25 s (175 k-points) and 84 s (504 k-points, light settings) on 4 vCPUs.", "r²SCAN single point (16 atoms, 252 k-points, spin-polarised, light settings): 8.0 min on 16 vCPUs (AMD EPYC).", "r²SCAN relaxation, 4 runs (spin-polarised): from 12 s (8 atoms, 432 k-points, 6 steps) to 50 s (16 atoms, 216 k-points, 8 steps) on 16 vCPUs (AMD EPYC), summing to 93 s.", "r²SCAN single point, 12 runs: from 12 s to 76 s (both of those: 8 atoms, 504 k-points, spin-polarised, light settings) on 4 vCPUs, summing to 6.7 min.", "r²SCAN single point, 7 runs (16 atoms, spin-polarised): from 8 s to 49 s (both of those: 256 k-points, light settings) on 16 vCPUs (AMD EPYC), summing to 3.3 min.", "r²SCAN single point with band energies (8 atoms, 980 k-points, bands at 228 k-points, spin-polarised): 27 s on 16 vCPUs (Intel Xeon).", "Together these used 4.1 vCPU-hours."]}}